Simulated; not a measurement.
{"formula": "FeNiRuAl", "space_group": "F-43m", "property": "relaxed structure and formation energy", "method": {"name": "r²SCAN", "program": "dft", "known_error": "On magnetic metals in our tests, it missed measured formation enthalpies by 0.08 eV per atom and volumes by 2% on average. Its competing phases and elements may have used any of our builds. Put on one zero, their energies agreed within 0.13 meV per atom in nine of ten, but about one magnetic run in fifty ended in another state."}, "notes": ["A learned potential took the relaxation's first steps, and DFT finished it. No distortion of lower symmetry was looked for, except any that an order of spins or orbitals brings, so the crystal may be unstable against one.", "The hull is built from a list of measured and predicted phases of these elements, in the same method. Most of those were relaxed by a learned potential and then loosely by DFT, which in a few left the potential's cell as it was.", "In our tests the cohesive energies of 22 transition metals missed by 0.4 eV per atom on average, and a compound carries its elements' errors in proportion.", "The states at the Fermi level are averaged over about 0.1 eV.", "Our list of phases has no other structure of this formula, so none was compared.", "r²SCAN puts the magnetic metals Cr, Fe and Co too low in energy beside many of their compounds, so one that has been made can seem unstable, most of all where that element is among its competing phases. In our tests, the formation energies of CoSb, Co₂P, Zr₂Co, HfCo₂, FeGe, FeSi and Cr₃Si lay about 0.1 to 0.2 eV per atom above measured ones, but those of Pt's alloys with Cr or Fe (CrPt₃, FePt, FePt₃ and Fe₃Pt) lay about as far below.", "The calculation leaves out spin–orbit coupling, which is strong on Ru, and can change or remove the moments, and with them the order and any gap.", "r²SCAN can give a metal moments that are too large, or that the real one lacks, and can choose the wrong order."], "structure": {"cell": {"a": 5.852}, "sites": [["Fe", "4a", 0, 0, 0], ["Ni", "4c", 0.25, 0.25, 0.25], ["Ru", "4d", 0.75, 0.75, 0.75], ["Al", "4b", 0.5, 0.5, 0.5]], "relaxed_in": "r²SCAN", "before_relaxation": {"source": "a calculated one from the Open Quantum Materials Database", "space_group": "F-43m", "cell": {"a": 5.864}, "sites": [["Fe", "4a", 0, 0, 0], ["Ni", "4c", 0.25, 0.25, 0.25], ["Ru", "4d", 0.75, 0.75, 0.75], ["Al", "4b", 0.5, 0.5, 0.5]]}}, "values": {"formation_energy_eV_per_atom": -0.406, "energy_above_hull_meV_per_atom": 24, "cohesive_energy_eV_per_atom": 5.21, "band_gap_eV": 0.0, "states_at_fermi_level_per_eV_per_atom": 0.56, "unenhanced_sommerfeld_coefficient_mJ_per_K2_per_mol_of_atoms": 1.32, "density_g_per_cm3": 8.04, "volume_Å3_per_atom": 12.52, "magnetic_order": "ferromagnetic", "kind_of_order_is_decided_in_this_method": true, "net_moment_μB_per_formula_unit": 4.57, "dimensions_of_bonding": 3, "is_polar": false, "nearest_neighbours_Å": {"Fe–Ni": 2.53, "Fe–Ru": 2.53, "Ni–Al": 2.53}, "neighbours": {"Fe": "4 Ni at 2.53 Å, 4 Ru at 2.53 Å and 6 Al at 2.93 Å", "Ni": "4 Al at 2.53 Å, 4 Fe at 2.53 Å and 6 Ru at 2.93 Å", "Ru": "4 Fe at 2.53 Å, 4 Al at 2.53 Å and 6 Ni at 2.93 Å", "Al": "4 Ni at 2.53 Å, 4 Ru at 2.53 Å and 6 Fe at 2.93 Å"}, "lowest_mixture_of_other_formulas": [{"formula": "FeNi", "space_group": "P4/mmm", "share_of_atoms": 0.375, "formation_energy_eV_per_atom": -0.105, "structure_is_from": "the Materials Project"}, {"formula": "NiRu2Al3", "space_group": "Cmmm", "share_of_atoms": 0.375, "formation_energy_eV_per_atom": -0.782, "structure_is_from": "Alexandria"}, {"formula": "Ru2FeAl", "space_group": "Fm-3m", "share_of_atoms": 0.25, "formation_energy_eV_per_atom": -0.389, "structure_is_by_analogy": true}], "energy_above_that_mixture_meV_per_atom": 24}, "notes_on_the_results": {"notes": ["The formation energy is relative to ferromagnetic bcc Fe, ferromagnetic fcc Ni, hcp Ru and fcc Al."]}, "run_times": {"relaxation_and_ground_state": ["The learned potential PET-OMat, first guess at the structure, which DFT may not use (4 atoms): 11 s on 4 vCPUs (AMD EPYC).", "r²SCAN single point, 7 runs: from 5 s (4 atoms, 6×6×6 k-mesh, spin-polarised) to 37 s (8 atoms, 864 k-points, spin-polarised) on 4 vCPUs, summing to 89 s.", "r²SCAN single point, 2 runs (16 atoms, 256 k-points, spin-polarised, light settings): 10 to 15 s each on 16 vCPUs.", "r²SCAN relaxation (4 atoms, 9×9×9 k-mesh, spin-polarised, 4 steps): 13 s on 4 vCPUs (Intel Xeon).", "r²SCAN relaxation, 2 runs (spin-polarised): 12 s (8 atoms, 392 k-points, 5 steps) and 13 s (4 atoms, 16×16×16 k-mesh, 4 steps) on 16 vCPUs (Intel Xeon).", "r²SCAN single point with band energies, 2 runs (4 atoms, 16×16×16 k-mesh, spin-polarised): 15 s (bands at 8 k-points) and 16 s (bands at 145 k-points) on 4 vCPUs (AMD EPYC).", "Together these used 23 vCPU-minutes."]}}